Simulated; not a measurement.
{"formula": "RbNa2PuI6", "space_group": "R3", "property": "magnetic ground state among collinear orders", "method": {"name": "r²SCAN+U (U = 1 eV on Pu)", "program": "dft", "known_error": "Our tests don't give its error for the magnetic order of a compound of Np or Pu, and it can choose the wrong order, or give one to a crystal that really has none."}, "notes": ["The moments are spins alone, and a site's is that within a sphere whose radius is about 0.4 of its atom's shortest bond.", "The values with spin–orbit coupling rest on a further run, with no atom moved and the spins started along c. All the others leave it out. A small change in an actinide's spin doesn't show that the coupling matters little.", "The moments on plutonium are the spins alone, without the orbital moment, which opposes the spin and is usually as large or larger. The real moments on plutonium, and their order, may be quite different, or they may vanish. With five 5f electrons plutonium's real moment is about 1 μB at most, and with six it is zero, so a larger spin here doesn't mean a larger real moment.", "With spin–orbit coupling a gap in r²SCAN+U is usually too narrow, so it needn't be nearer the real one than the gap without."], "caution": "Some of these results are doubtful; see the notes after them.", "structure": {"cell": {"a": 8.208, "c": 22.624}, "sites": [["Rb", "3a", 0, 0, 0], ["Na", "3a", 0, 0, 0.1924], ["Na", "3a", 0, 0, 0.707], ["Pu", "3a", 0, 0, 0.5189], ["I", "9b", 0.0101, 0.3397, 0.1126], ["I", "9b", 0.0746, 0.7275, 0.2733]], "relaxed_in": "r²SCAN+U (U = 1 eV on Pu)", "starting_structure": "a calculated one from the Alexandria database"}, "values": {"magnetic_order": "ferromagnetic", "kind_of_order_is_decided_in_this_method": false, "net_moment_μB_per_formula_unit": 5.0, "magnetisation_T": 0.13, "site_moments_μB": {"Pu": 4.93}, "with_spin_orbit": {"sizes_of_spin_moments_μB": {"Pu": 4.76}, "net_spin_moment_μB_per_formula_unit": 4.86}, "without_it_on_the_same_k_points": {"sizes_of_spin_moments_μB": {"Pu": 4.93}, "net_spin_moment_μB_per_formula_unit": 5.0}}, "ground_state": {"method": "r²SCAN+U", "program": "dft", "energy_above_hull_meV_per_atom": 26}, "notes_on_the_results": {"notes": ["The magnetic order is undecided, since the lowest states are too close to rank with confidence. One of them has opposed spins and no net moment, and the values are for another. The spins lie 8.2 Å or more apart and hardly couple, so they would be paramagnetic at all but the lowest temperatures.", "This is the lowest state found from eight collinear starts. With the full k-points, and relaxed only where that promised a gain, the best other state, in which the share of Pu–Pu pairs that are opposed is all at 8.21 Å and all at 8.90 Å, lies within 0.1 meV per Pu of it. The gap depends on the order: in r²SCAN+U and on the same k-points, another state, with opposed spins and no net moment, has a gap that is 0.08 eV wider.", "An order of the f orbitals shifts atoms by up to 0.03 Å, which is averaged out in the structure that is given.", "The electrons with a U may settle in several states, and this is the lowest that a search found in this cell. The orbitals with a U have less symmetry than the starting structure, and the atoms were free to follow. A run that starts from free atoms' orbitals, with high parallel spins, ends instead in another insulating state. That lies 4 meV per atom above the lowest state that a search of the orbitals finds, with both on a starting guess that a learned potential had relaxed and DFT hadn't."]}}